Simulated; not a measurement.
{"material": "amorphous As₃₄In₉Se₅₇", "nominal_atomic_percent": {"As": 34.0, "In": 9.0, "Se": 57.0}, "how_its_cells_were_made": "A learned potential (a NEP) cooled 6 melts of about 100 atoms (starting temperature 1200 K) at 0.7 K/ps, under 0.3 GPa, and another, PET-MAD, annealed them. VASP, in r²SCAN+rVV10 without spin, then relaxed each glass's atoms and volume at 0 K. The melts were cooled under a load, which was chosen to bring six trial glasses near their measured densities. So fast a quench leaves more disorder than a real glass has, and the composition may really crystallise or unmix.", "cells": 6, "density": {"method": "The volume that VASP's r²SCAN+rVV10 gave after the learned potential's quench.", "known_error": "It was about 4% under the measured density in 32 chalcogenide glasses and films.", "g_per_cm3": 4.68}, "thermal_conductivity": {"method": "Calculated by the harmonic theory of Allen and Feldman, in r²SCAN+rVV10 without spin, by our plane-wave PAW DFT code. That relaxed each cell's atoms again at its volume, to 0.003 eV/Å, and found its force constants by perturbation theory, at 300 eV and Γ. They were interpolated to 4×4×4 wavevectors, with the long-ranged forces of the Born charges. Those forces are left out in cells 4 and 5, where the filled and empty levels at that k-point, which may be a defect's, lie within 0.5 eV, and the levels there are smeared by 0.05 eV. A mode's diffusivity sums its couplings to the others by the heat flux, and we gave that sum's delta function a Gaussian's standard deviation of 0.37 to 0.4 meV, which is four spacings of the lower half of the modes. The modes have Bose–Einstein statistics, and the structure is frozen at every temperature. Anharmonicity, the long free paths of sound waves, any electrons' heat and a film's interfaces are left out.", "known_error": "It usually reads low, and it failed its check on changes. For about 35 chalcogenide glasses and films at room temperature, it gave a median of about 0.75 of the measured value, and 0.6 to 1.15 for eight in ten. Most bulk selenides read about 0.7, as did Ge₂Sb₂Te₅, the best-measured film, while one laboratory's films and two Te-rich glasses mostly read high. It followed the changes among bulk Ge–Ga–Se glasses, but among like tellurides it did worse than assuming none. Other temperatures are unchecked, and many such glasses soften or crystallise below 600 K.", "numerical_tests": "In tests on about ten chalcogenide cells, another k-point moved the value at 300 K by up to 4%, and the recommended 500 eV by about 1% at most. Leaving out the Born charges' forces lowered it by 2 to 6%. VASP's force constants, with our own sum, gave 7% more in one cell. Twice the atoms moved GeSe₂'s by −1 ± 3%.", "cautions": ["Some of these results are doubtful; see the notes after them."], "at_300_k_w_per_m_k": 0.156, "its_standard_error_over_the_cells": 0.002, "by_cell_at_300_k_w_per_m_k": {"1": 0.16, "2": 0.162, "3": 0.157, "4": 0.157, "5": 0.152, "6": 0.15}, "thermal_diffusivity_at_300_k_mm2_per_s": 0.113, "by_temperature_w_per_m_k": {"100 K": 0.14, "150 K": 0.149, "200 K": 0.153, "250 K": 0.155, "300 K": 0.156, "400 K": 0.157, "500 K": 0.158, "600 K": 0.158}, "notes_on_the_results": {"cautions": ["In cell 4, some interpolated modes away from Γ are imaginary, and are left out."]}}, "minimum_thermal_conductivity": {"method": "Cahill and Pohl's formula, for comparison, with the speeds of sound from Voigt's averages of VASP's r²SCAN+rVV10 elastic constants. For those a learned potential proposed how the ions follow a strain.", "known_error": "It reads high. For about 35 chalcogenides, the value at 300 K was a median 1.3 times the measured one, and 1.1 to 2.1 for eight in ten. Such cells' Young's moduli average about 14% under the measured ones, so the speeds are probably a little low.", "longitudinal_and_transverse_speeds_km_per_s": [2.27, 1.21], "at_300_k_w_per_m_k": 0.27, "at_high_temperature_w_per_m_k": 0.28}, "thermodynamics": {"method": "Our harmonic sums over the same r²SCAN+rVV10 modes of our DFT code, at constant volume.", "known_error": "They weren't checked against measurements. They leave out anharmonicity, expansion, the glass transition and the configurational entropy.", "heat_capacity_j_per_g_k": {"100 K": 0.219, "150 K": 0.26, "200 K": 0.279, "250 K": 0.288, "300 K": 0.294, "400 K": 0.3, "500 K": 0.303, "600 K": 0.305}, "vibrational_entropy_at_300_k_j_per_k_and_mole_of_atoms": 41.9, "zero_point_energy_mev_per_atom": 25.5}, "vibrations": {"method": "Our sums over the same harmonic r²SCAN+rVV10 modes and Allen–Feldman diffusivities of our DFT code, with the cells pooled. A participation ratio is 1 where all atoms share a mode's energy equally.", "known_error": "They weren't checked against measurements. In four cells of various glasses, VASP's wavenumbers agreed within about 5 cm⁻¹ (root mean square). So small a cell describes the lowest band poorly, and overstates a localised mode's participation ratio.", "columns": ["per cent of the modes", "their mean diffusivity in mm²/s", "per cent of the conductivity at 300 K", "their mean participation ratio at Γ", "per cent of the infrared intensity at Γ, by the Born charges of cells 1, 2, 3 and 6"], "by_wavenumber_per_cm": {"0 to 20": [2.4, 0.479, 10.7, 0.41, 0.3], "20 to 40": [8.9, 0.286, 23.3, 0.48, 1.6], "40 to 60": [11.2, 0.203, 20.9, 0.48, 3.1], "60 to 80": [10.7, 0.157, 15.4, 0.45, 4.0], "80 to 100": [9.5, 0.12, 10.4, 0.41, 4.6], "100 to 120": [8.2, 0.081, 6.0, 0.37, 3.0], "120 to 140": [5.6, 0.046, 2.3, 0.25, 3.2], "140 to 160": [3.7, 0.021, 0.7, 0.12, 5.9], "160 to 180": [3.9, 0.019, 0.6, 0.09, 9.9], "180 to 200": [4.4, 0.026, 1.0, 0.11, 13.1], "200 to 220": [6.8, 0.037, 2.1, 0.19, 20.9], "220 to 240": [9.1, 0.039, 3.0, 0.22, 16.5], "240 to 260": [9.0, 0.033, 2.5, 0.2, 8.4], "260 to 280": [5.9, 0.022, 1.1, 0.13, 4.7], "280 to 300": [0.6, 0.007, 0.0, 0.07, 0.9], "300 to 320": [0.1, 0.0, 0.0, 0.03, 0.1], "320 to 340": [0.1, 0.0, 0.0, 0.02, 0.0]}}, "dielectric_response": {"method": "Perturbation theory in r²SCAN+rVV10 by our DFT code, on one shifted k-point, with the ions' part from the harmonic modes at Γ. One soft mode can dominate that part in a cell, so these are medians over cells 1, 2, 3 and 6.", "known_error": "These weren't checked against measurements, and defect levels in a quenched cell's gap can inflate them. In 99 chalcogenide cells the electronic constant was a median 6% above that of a method in VASP, and the static one 9%.", "electronic_dielectric_constant": 8.49, "static_dielectric_constant": 15.6, "mean_born_charges_e": {"As": 1.58, "In": 2.96, "Se": -1.42}}, "run_times": ["r²SCAN+rVV10 relaxation, perturbation theory with a field and Allen–Feldman sums in our DFT code, 4 runs (98 to 102 atoms): 973 to 1,116 s each on 16 vCPUs (AMD EPYC).", "r²SCAN+rVV10 relaxation, perturbation theory and Allen–Feldman sums in our DFT code, 2 runs (98 to 102 atoms): 947 to 1,048 s each on 16 vCPUs (AMD EPYC)."]}